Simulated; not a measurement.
{"step": "Pt(MeCp)(CH2)(CH3)2* → Pt(MeCp)(CH3)2* + CH2*", "abbreviations": {"MeCp": "methylcyclopentadienyl, C6H7"}, "face": "PtSi(011)", "about": "Part of a network of reactions for the thermal atomic layer deposition of PtSi on itself. The slab was cut from the crystal at rev-vdW-DF2's lattice (a = 5.657, b = 3.626, c = 5.967 Å), and is 8.2 Å thick, with its lowest 50% of atoms held and Si outermost. In rev-vdW-DF2 it had the lowest surface energy of 37 endings of 9 low-index faces that aren't polar, each in its smallest cell, at chemical potentials midway between those of the film's equilibria with its two neighbouring solids. In rev-vdW-DF2's tests of this slab with Cl, CO and an adatom, a finer k-mesh than the energies' moved an energy of adsorption by up to 0.02 eV (1.4%), and more held layers by 0.11 eV (9.7%), where the percentages are of those energies' mean size.", "method": "Plane-wave PAW DFT in our DFT code. rev-vdW-DF2 made the structures and vibrations, from starts that learned potentials proposed, and r²SCAN+rVV10, optB88-vdW and RPBE are single points on those structures. optB88-vdW is close kin to rev-vdW-DF2, so their agreement shows little, and RPBE has no dispersion, so it binds large fragments too weakly. A star marks what is adsorbed. Each fragment is alone in its cell on a clean face, where a film that grows is crowded and rough. Energies are electronic, with no zero-point energy unless they say so. The slab is Pt48Si48, with its lowest 48 atoms held, in a cell of 1.58 nm² by 27.5 Å, with a dipole correction. Its k-mesh is 2×2 shifted for structures and 2×2 shifted for energies, which are extrapolated from a Gaussian smearing of 0.2 eV. Each energy had a search for lower electronic states. rev-vdW-DF2's also tested for a magnet, and the other methods have spin only where it found one. Wavenumbers are with the slab held still, so by the reduced mass the stretch of a bond to one of its atoms is too low, by up to about half where that atom is much the lighter. Reactants and products are each at their lowest found, and apart, from runs that aren't among those timed here. Atoms count as bonded within 1.22 times the sum of their covalent radii plus 0.1 Å, and hollows of different stacking aren't told apart.", "search": "The learned potential PET-MAD began 18 scans and 40 guesses with the bonds half made, and refined the lowest, which it also tried at 24 other places. Another learned potential climbed from 32 copies of the lowest tops. A second search began from a low pose of Pt(MeCp)(CH2)(CH3)2* that DFT had relaxed. DFT tried 5 of the lowest paths, and a lower one may exist. Moves between sites and conformers are taken to be faster than the step. One calculator jumped between all these structures, which is the likely cause of any warning on its trajectory's energy.", "known_errors": ["Against 15 barriers of small molecules on Ru, Rh, Ir and NiAl, derived from measurements (three are those of functionals that match molecular beams, one of them RPBE), the mean absolute error was 0.41 eV (46% of the mean size) in rev-vdW-DF2, 0.50 (55%) in r²SCAN+rVV10, 0.35 (39%) in optB88-vdW and 0.16 (18%) in RPBE. On average rev-vdW-DF2 put the 7 from the gas 0.56 eV (77%) too low, the 5 splittings on the surface 0.29 eV (31%) too low and the 3 recombinations 0.28 eV (22%) too high. In rev-vdW-DF2, 29 differences between them of over 0.2 eV (0.87 on average) were 58% off, and 86% had the right sign. So rev-vdW-DF2 missed our pass mark (0.2 eV and 25%, with differences under 50% off and 85% right in sign). RPBE met it. Trends between faces are barely tested. No measured case had a halogen, a precursor or a large ligand, or was on Mo or a silicide.", "In all 26 whole reactions that were checked against tabulated enthalpies (of metal halides, carbonyls and RuO₄), all four methods put the way from the gaseous precursor to the film too far uphill, by a mean 1.6 to 1.9 eV a molecule (47% to 57% of the mean size). Their spread doesn't show this error, and how it's shared among the steps is unknown.", "A random 162 steps were searched again on PET-MAD alone, about three times as hard and from another seed. In rev-vdW-DF2 its top was over 0.1 eV lower (about 14% of a typical barrier) in 24, and that much higher in 11. Only 10 of the lower ones were converged saddles that lead to the products, and those were at most 0.5 eV lower.", "As a test of the program alone, VASP made r²SCAN+rVV10 single points on the same structures for 1099 steps of smaller fragments without spin. Its barriers differed from our DFT code's by a mean 0.004 eV (0.6% of their mean size), and by at most 0.03."], "outcome": "The top is a saddle that was converged on DFT's forces, with a negative curvature along its mode. DFT relaxations from its two sides gave the structures before and after it. Those could stop at 0.05 eV/Å, so either may be a shelf and no true minimum.", "top_above_the_reactants_eV": {"rev-vdW-DF2": 0.61, "r²SCAN+rVV10": 0.67, "optB88-vdW": 0.6, "RPBE": 0.65, "range": "0.07 eV, 11% of their mean size (0.07 eV without RPBE)"}, "reaction_energy_eV": {"rev-vdW-DF2": -0.17, "r²SCAN+rVV10": -0.13, "optB88-vdW": -0.12, "RPBE": -0.2, "range": "0.08 eV, 52% of their mean size (0.05 eV without RPBE)", "signs": "agree"}, "rates": {"about": "By transition-state theory, at kT/h over the highest in free energy of the top and the two sides, with no tunnelling, diffusion or count of equivalent paths. Where two fragments meet, a constant is per site, and is to be multiplied by both coverages. The adsorbate's atoms vibrate harmonically on a rigid slab, with imaginary modes and those under 50 cm⁻¹ raised to that, which understates the entropy of what is loosely bound.", "°C": [200, 300, 400], "forward": {"rev-vdW-DF2_zero_point_change_to_the_top_eV": -0.06, "rev-vdW-DF2_prefactor_over_the_top_at_300_°C_per_s": "7.3e+12", "log10_rate_constant_per_s": {"rev-vdW-DF2": [6.9, 8.0, 8.8], "r²SCAN+rVV10": [6.3, 7.5, 8.4], "optB88-vdW": [7.0, 8.1, 8.8], "RPBE": [6.4, 7.6, 8.4], "range": [0.7, 0.6, 0.4], "range_without_RPBE": [0.7, 0.6, 0.4]}}, "backward": {"rev-vdW-DF2_zero_point_change_to_the_top_eV": -0.02, "rev-vdW-DF2_prefactor_over_the_top_at_300_°C_per_s": "3.3e+12", "log10_rate_constant_per_s": {"rev-vdW-DF2": [4.4, 5.8, 6.8], "r²SCAN+rVV10": [4.2, 5.7, 6.7], "optB88-vdW": [5.0, 6.3, 7.2], "RPBE": [3.6, 5.2, 6.3], "range": [1.4, 1.1, 0.9], "range_without_RPBE": [0.8, 0.6, 0.5]}}}, "in_rev-vdW-DF2": {"apart": {"Pt(MeCp)(CH2)(CH3)2*": "Pt to 1 Pt; C to 1 Si (×3)", "Pt(MeCp)(CH3)2*": "Pt to 2 Pt and 1 Si; C to 1 Si (×2)", "CH2*": "C to 1 Pt and 1 Si"}, "along_the_path": {"before": {"eV_against_the_top_on_the_structures_mesh": -0.61, "parting_Pt1–C2_Å": 2.21, "bonded": "Pt to 1 Pt; C to 1 Si (×3)"}, "top": {"eV_against_the_top_on_the_structures_mesh": 0.0, "parting_Pt1–C2_Å": 3.42, "bonded": "Pt to 2 Pt; C to 1 Si (×3)"}, "after": {"eV_against_the_top_on_the_structures_mesh": -0.52, "parting_Pt1–C2_Å": 3.97, "bonded": "Pt to 2 Pt and 1 Si; C to 1 Pt and 1 Si; C to 1 Si (×2)"}}, "at_the_top": {"bonds_to_the_slab_Å": {"Pt1–Pt(s)": [2.79, 2.96], "C2–Si(s)": [1.77], "C18–Si(s)": [1.96], "C22–Si(s)": [1.93]}, "own_bonds_Å": {"Pt1–C5": 2.08, "Pt1–C9": 2.07, "C13–C17": 1.49, "C17–C18": 1.52, "Pt1–C20": 2.08, "C18–C20": 1.55, "C20–C22": 1.55, "C17–C24": 1.35, "C22–C24": 1.5}, "bader_charge_e": -1.74, "bader_charges_e": {"Pt1": 0.25, "C2": -0.91, "C5": -0.07, "C9": -0.07, "C13": 0.02, "C17": -0.03, "C18": -0.58, "C20": -0.02, "C22": -0.59, "C24": -0.05}, "work_function_eV": {"clean": 5.07, "with_it": 4.34}, "d_band_centre_of_the_bonded_atoms_when_clean_eV": -3.4, "largest_move_of_a_slab_atom_Å": 0.12, "wavenumbers_cm-1": "100i 43 53 89 96 103 127 129 146 164 165 197 210 228 243 245 277 350 402 444 459 518 520 601 621 672 679 682 711 733 786 804 807 827 839 847 869 926 997 1002 1012 1052 1060 1115 1122 1188 1200 1206 1222 1237 1272 1319 1356 1393 1396 1409 1410 1412 1419 1589 2894 2933 2937 2945 2950 2951 2971 3009 3017 3027 3039 3047 3066 3086 3116", "structure_Å": "Pt1 0.00 0.00 1.24; C2 -2.13 2.66 1.61; H3 -2.89 2.16 2.22; H4 -1.56 3.45 2.11; C5 0.64 1.27 2.75; H6 0.77 2.25 2.26; H7 1.60 0.92 3.15; H8 -0.10 1.34 3.56; C9 -1.44 -0.68 2.56; H10 -2.27 0.04 2.60; H11 -1.79 -1.64 2.16; H12 -1.01 -0.82 3.56; C13 2.32 -5.02 2.50; H14 3.36 -5.32 2.69; H15 1.71 -5.27 3.38; H16 1.94 -5.65 1.66; C17 2.21 -3.58 2.18; C18 0.89 -2.91 1.86; H19 0.05 -3.25 2.49; C20 1.25 -1.42 2.12; H21 1.12 -1.24 3.20; C22 2.75 -1.29 1.80; H23 3.25 -0.51 2.40; C24 3.23 -2.69 2.09; H25 4.28 -2.94 2.22; Pt(s) 0.71 -1.12 -1.21; Pt(s) -2.05 -0.11 -0.90; Si(s) -1.79 2.19 -0.06; Si(s) 0.54 -3.32 -0.03; Si(s) 2.94 -0.83 -0.06"}}, "run_times": ["a search for a fragment's poses with the learned potential PET-MAD (121 atoms): 1,607 s on 16 vCPUs (AMD EPYC).", "a search for a step's saddles with the learned potential PET-MAD, 2 runs (121 atoms): 735 to 2,449 s each on 16 vCPUs (Intel Xeon).", "rev-vdW-DF2 search for a saddle and its ends in our DFT code, with the learned potential PET-MAD choosing the steps, 3 runs (121 atoms): 1,015 to 3,289 s each on 16 vCPUs (AMD EPYC, Intel Xeon).", "rev-vdW-DF2 relaxation of a slab in our DFT code (96 atoms): 43 s on 16 vCPUs (AMD EPYC).", "rev-vdW-DF2 single point on a slab in our DFT code, with a search for lower electronic states, 3 runs (96 to 121 atoms): 36 to 1,538 s each on 16 vCPUs (AMD EPYC, Intel Xeon).", "r²SCAN+rVV10 single point on a slab in our DFT code, with a search for lower electronic states, 2 runs (96 to 121 atoms): 139 to 182 s each on 16 vCPUs (AMD EPYC).", "optB88-vdW single point on a slab in our DFT code, with a search for lower electronic states, 2 runs (96 to 121 atoms): 39 to 106 s each on 16 vCPUs (AMD EPYC, Intel Xeon).", "RPBE single point on a slab in our DFT code, with a search for lower electronic states, 2 runs (96 to 121 atoms): 25 to 41 s each on 16 vCPUs (AMD EPYC).", "searches for saddles and their ends with a learned potential, and not DFT (121 atoms): 30 s on one shared H100.", "rev-vdW-DF2 force constants of an adsorbate by finite differences in our DFT code, 5 runs (121 atoms): 839 to 1,593 s each on 16 vCPUs (AMD EPYC, Intel Xeon)."]}